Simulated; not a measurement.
{"formula": "V2O3(SeO4)2", "space_group": "C2/c", "property": "lattice thermal conductivity", "of": {"temperature_K": 300}, "method": {"name": "the phonons' Boltzmann equation with three-phonon, four-phonon and isotope scattering, and wave-like tunnelling between branches, on forces from r²SCAN", "program": "The DFT code, phono3py 4.13 and FourPhonon 1.3, with our own scripts for the force constants", "known_error": "In our test of r²SCAN near 300 K on 44 crystals that are bonded in three dimensions, it lay typically 13% above single crystals' measured values and 50% above polycrystals', and one in ten was off by a factor of 2."}, "notes": ["The crystal is taken as perfectly ordered, and any mixing of its elements on one kind of site, as in a solid solution, would usually lower the conductivity, and greatly if their masses differ widely.", "The conductivity is a mean over directions, for the perfect lattice as it is at 0 K, whether or not that survives to this temperature.", "The force constants were fitted to the forces in 70 randomly displaced supercells, with Born charges found by perturbation theory with r²SCAN.", "The strongest bonds set the cubic forces' share, which says little of a loosely held atom.", "The carriers' medians are weighted by the heat that each mode carries, and that of the free path needn't be the product of the other two. These medians follow whichever modes still carry the heat, so more scattering can raise them.", "Branches are counted from the lowest at each wavevector.", "The phonons' mesh has 210 wavevectors, and a listed mode's share of the heat is that of all its equivalent wavevectors together. The modes nearest Γ also stand for the longer waves that the mesh misses, so their shares, and those of the lowest frequencies, depend on the mesh.", "Tunnelling between branches is in the conductivity, and is left out of the shares of the heat and of the medians.", "An element's sites are numbered in the order in which the structure lists them.", "Wavevectors q are in the reciprocal axes of the conventional cell.", "The remaining notes are on the crystal's structure and ground state.", "In our tests on thirteen oxides of pentavalent V, the gap in r²SCAN was from 13% narrower than the measured one to 30% wider, and more often wider."], "values": {"conductivity_W_per_m_K": 2.7, "conductivity_by_axis_W_per_m_K": {"a": 3.4, "b": 2.5, "c": 2.5}, "principal_conductivities_W_per_m_K": [2.2, 2.5, 3.5], "isotopically_pure_conductivity_W_per_m_K": 2.7, "conductivity_in_100_nm_grains_W_per_m_K": 2.1, "conductivity_by_axis_within_one_100_nm_grain_W_per_m_K": {"a": 2.5, "b": 2.0, "c": 2.0}, "frequency_below_which_heat_is_carried_in_100_nm_grains_cm-1": {"50%": 57, "90%": 228}, "percent_of_heat_by_the_lowest_three_branches_in_100_nm_grains": 61, "lattice_thermal_diffusivity_mm2_per_s": 1.2, "isochoric_heat_capacity_MJ_per_m3_K": 2.25, "heat_carriers": {"median_free_path_nm": 24, "median_speed_km_per_s": 2.5, "median_lifetime_ps": 8.0, "percent_of_heat_capacity_that_carries_half_the_heat": 0.78}, "frequency_below_which_heat_is_carried_cm-1": {"50%": 49, "90%": 169}, "percent_of_heat_by_frequency_cm-1": {"0 to 50": 52, "50 to 100": 28, "100 to 150": 7, "150 to 200": 4, "200 to 250": 2, "250 to 300": 1, "300 to 350": 2, "over 350": 4}, "percent_of_heat_by_branch": {"1": 26, "2": 24, "3": 20, "4": 4, "5": 3, "6": 3, "7 to 90": 21}, "modes_that_carry_the_most_heat": [{"branch": 3, "at": "q = (1/3, 0, 0)", "equivalent_wavevectors": 2, "frequency_cm-1": 41, "speed_km_per_s": 5.3, "lifetime_ps": 17, "percent_of_heat": 3.6}, {"branch": 2, "at": "q = (0, 1/7, 1/5)", "equivalent_wavevectors": 4, "frequency_cm-1": 32, "speed_km_per_s": 3.1, "lifetime_ps": 23, "percent_of_heat": 3.1}, {"branch": 2, "at": "q = (1/3, 0, 0)", "equivalent_wavevectors": 2, "frequency_cm-1": 19, "speed_km_per_s": 2.6, "lifetime_ps": 60, "percent_of_heat": 3.0}, {"branch": 1, "at": "q = (0, 1/7, 0)", "equivalent_wavevectors": 2, "frequency_cm-1": 20, "speed_km_per_s": 2.3, "lifetime_ps": 53, "percent_of_heat": 2.7}, {"branch": 3, "at": "q = (1/3, 0, −1/5)", "equivalent_wavevectors": 2, "frequency_cm-1": 43, "speed_km_per_s": 4.6, "lifetime_ps": 16, "percent_of_heat": 2.6}, {"branch": 3, "at": "q = (0, 0, 1/5)", "equivalent_wavevectors": 2, "frequency_cm-1": 27, "speed_km_per_s": 4.1, "lifetime_ps": 22, "percent_of_heat": 2.5}, {"branch": 1, "at": "q = (0, 0, 1/5)", "equivalent_wavevectors": 2, "frequency_cm-1": 17, "speed_km_per_s": 3.1, "lifetime_ps": 34, "percent_of_heat": 2.3}, {"branch": 2, "at": "q = (1/3, 1/7, −1/5)", "equivalent_wavevectors": 4, "frequency_cm-1": 33, "speed_km_per_s": 2.6, "lifetime_ps": 24, "percent_of_heat": 2.3}], "heat_capacity_weighted_anharmonic_linewidth_percent_of_frequency": 2.3, "cubic_forces_at_classical_thermal_displacements_percent_of_harmonic": 15, "four_phonon_percent_of_heat_carrying_phonons_scattering": 11, "tunnelling_percent_of_conductivity": 15}, "structure": {"cell": {"a": 15.398, "b": 5.567, "c": 9.815, "beta": 111.54}, "sites": [["V", "8f", 0.1214, 0.0863, 0.2933], ["Se", "8f", 0.1467, 0.3647, 0.5995], ["O", "4e", 0, 0.1123, 0.25], ["O", "8f", 0.0909, 0.4059, 0.1254], ["O", "8f", 0.0956, 0.1095, 0.6181], ["O", "8f", 0.1474, 0.3634, 0.4306], ["O", "8f", 0.1514, 0.1157, 0.9113], ["O", "8f", 0.2445, 0.151, 0.2805]], "relaxed_in": "r²SCAN", "starting_structure": "a calculated one from the Materials Project"}, "ground_state": {"method": "r²SCAN", "program": "dft", "energy_above_hull_meV_per_atom": 28, "magnetic_order": "none"}, "notes_on_the_results": {"notes": ["The direction of the lowest principal value lies 7° from the normal to a and b.", "The conductivity would be 12% higher without four-phonon scattering, and unchanged in the relaxation-time approximation.", "Our own correction for the longest sound waves, which phono3py's mesh samples poorly, gives 14% of the conductivity.", "The grains' walls are taken to scatter every phonon. The conductivity in grains includes 0.41 W/(m K) of tunnelling, which was calculated again with the walls' scattering added to the modes' widths. The values by axis within one grain include tunnelling.", "Tunnelling isn't calculated again for the mean values without four-phonon scattering and with one isotope of each element, but is held at 0.41 W/(m K).", "By the fitted force constants, the lowest optical mode at Γ is 65 cm⁻¹, with 50% of its kinetic energy on O (17% on O2 and 13% on O3), 33% on Se and 18% on V; and the lowest mode of the waves that double the cell, at q = (0, 0, 1/2), is 37 cm⁻¹, with 43% of its kinetic energy on O, 37% on Se and 20% on V. Under 40 cm⁻¹ the fit can be off by tens of cm⁻¹, and can hide a weak instability. A mode can be low because its atoms are heavy, so these shares needn't show which atom is held most loosely.", "A separate calculation of its harmonic spectrum, by frozen waves, found no imaginary mode at its own wavevectors."]}, "run_times": {"this_property": ["Drawing of randomly displaced supercells: 4 s on 4 vCPUs (Intel Xeon).", "r²SCAN single point, 74 runs: from 9 s (90 atoms, 4 k-points) to 54 s (150 atoms, 6 k-points) on 16 vCPUs (AMD EPYC), summing to 26 min.", "r²SCAN DFPT permittivity and Born charges with their ground state (30 atoms, 36 k-points, further k-points of its own for the field's response): 69 s on 4 vCPUs (Intel Xeon 6975P-C).", "phono3py and FourPhonon, phonon Boltzmann transport with three-phonon scattering and randomly sampled four-phonon processes, after a fit of force constants to given forces (30 atoms, 210 three-phonon q-points): 11 min on 16 vCPUs (AMD EPYC).", "Together these used 10 vCPU-hours."]}}